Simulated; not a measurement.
{"formula": "BaInGe2Se6", "space_group": "C2/c", "property": "orbital make-up of the electronic states", "method": {"name": "r²SCAN+rVV10, with Löwdin's projections of the states", "program": "our DFT code", "known_error": "In our tests on 61 crystals, our DFT code and VASP agreed within 0.05 eV on a centre and 1 point on a share nine times in ten, but another choice of orbitals often changes a share by 10 to 60% of itself, and typically moves a centre by 0.1 eV, or by 0.3 for an early metal's d and 0.7 for a metal's p."}, "notes": ["Our DFT code projects the states on free atoms' orbitals, made orthogonal by Löwdin's method, and our own script averages over energy, so counts and shares are approximate.", "A shell's centre is the mean energy of the middle 80% of its filled states, over all its element's atoms, and its marks are the means around their 10% and 90% points. Its count includes its share of the bonds, so a formally empty shell has one too.", "Energies are from the Fermi level, and states are counted down to −17 eV. A shell may have gaps between its marks, so its centre is a mean and needn't be a level. Weight in a distant band can pull a mark far out, and the centre too.", "Densities of states are of both spins, and are converged to about 5%, except beside narrow peaks and in dips. Those at the Fermi level are averaged over about 0.1 eV, so beside a steep edge they take in its tail.", "The rest of the states lies in shells that aren't named, such as most elements' outer s, or in no orbital, as between the atoms. Most metals' empty p shells aren't projected on, so their neighbours' counts and shares take in part of that weight.", "The empty d shell of Ba is projected on for the shares, and not for the counts.", "The d shell of Ba is wide enough to take in part of the neighbours' states, so its weight at the Fermi level can be too high.", "These states are calculated without spin–orbit coupling, which would split Ba 5p, In 5p and Se 4p."], "caution": "The crystal's structure or ground state is in some doubt; see the notes after the results.", "values": {"filled_shells": {"Ba 5p": {"electrons_per_atom": 6.0, "centre_eV": -13.57, "lower_mark_eV": -14.4, "upper_mark_eV": -13.1}, "In 5s": {"electrons_per_atom": 1.1, "centre_eV": -6.66, "lower_mark_eV": -12.1, "upper_mark_eV": -3.2}, "In 5p": {"electrons_per_atom": 1.6, "centre_eV": null, "lower_mark_eV": null, "upper_mark_eV": -2.8}, "Ge 4s": {"electrons_per_atom": 1.4, "centre_eV": -10.03, "lower_mark_eV": -15.0, "upper_mark_eV": -4.1}, "Ge 4p": {"electrons_per_atom": 2.2, "centre_eV": null, "lower_mark_eV": null, "upper_mark_eV": -2.9}, "Se 4p": {"electrons_per_atom": 4.6, "centre_eV": -3.4, "lower_mark_eV": -6.6, "upper_mark_eV": -1.9}}, "states_at_the_fermi_level_per_eV_per_atom": 0.23, "mean_states_per_eV_per_atom_in_ranges_from_the_fermi_level": {"−1.5 to 0 eV": 0.067, "−0.3 to 0 eV": 0.19, "0 to 0.3 eV": 0.32, "0 to 1.5 eV": 0.32}, "shares_at_the_fermi_level_percent": {"Se 4p": 50, "Ge 4s": 16, "Ge 4p": 11, "In 5s": 10, "Ba 5d": 3, "In 5p": 1, "the rest": 9}, "states_at_the_fermi_level_per_eV_per_atom_of_its_element": {"Ba 5d": 0.06, "In 5s": 0.23, "In 5p": 0.023, "Ge 4s": 0.19, "Ge 4p": 0.13, "Se 4p": 0.19}}, "structure": {"cell": {"a": 13.038, "b": 12.018, "c": 7.588, "beta": 108.85}, "sites": [["Ba", "4e", 0, 0.1863, 0.25], ["In", "4e", 0, 0.6092, 0.25], ["Ge", "8f", 0.2053, 0.095, 0.7616], ["Se", "8f", 0.1029, 0.4187, 0.1357], ["Se", "8f", 0.1281, 0.0303, -0.0044], ["Se", "8f", 0.1602, 0.2823, 0.6626]], "relaxed_in": "r²SCAN+rVV10", "starting_structure": "a calculated one from the Alexandria database"}, "ground_state": {"method": "r²SCAN+rVV10", "program": "our DFT code", "energy_above_hull_meV_per_atom": 105, "magnetic_order": "none"}, "notes_on_the_results": {"notes": ["Part of In 5p lies far down, among the s bands, which pull its lower mark down to −14.5 eV, and can pull its centre too, which comes out at −6.63 eV, so neither is given as a value.", "Part of Ge 4p lies far down, among the s bands, which pull its lower mark down to −14.0 eV, and can pull its centre too, which comes out at −6.33 eV, so neither is given as a value.", "Within 1.5 eV of the Fermi level the density of states, per eV and atom and averaged over about 0.1 eV, is highest (0.43) at +0.35 eV. It stays above half of that from −0.08 to +1.48 eV. Unaveraged, it is under 0.002, as in a gap or a very light band, from about −1.48 to −0.73 eV.", "The remaining notes are on the crystal's structure and ground state.", "The crystal's relaxation moved far from the starting structure."]}, "run_times": {"this_property": ["Our DFT code, r²SCAN+rVV10 single point with density of states, 2 runs (20 atoms, 80 k-points, 576-point k-mesh for the density of states): 2.3 to 3.0 min each on 16 vCPUs (Intel Xeon).", "Of these, the runs added for the analysis of the shells (methods run: r²SCAN+rVV10) used 36 vCPU-minutes.", "Of these, the runs added for the analysis of the Fermi level (methods run: r²SCAN+rVV10) used 48 vCPU-minutes.", "A calculation may also rest on runs that weren't added for it."]}}